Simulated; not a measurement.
{"formula": "RbK2NaCl4", "space_group": "Cmcm", "property": "Bader charges", "method": {"name": "r²SCAN+rVV10, with Bader's analysis of the density", "program": "our DFT code", "known_error": "In our tests on over 100 crystals, our DFT code's and VASP's mean charges of an element differed by 0.01 e in the median, and by about 0.3 e at most, in perchlorates, where our DFT code's match a calculation with all the electrons."}, "notes": ["A Bader charge is not an oxidation state: in a salt it's usually smaller, and in an alloy it also counts how the atoms share the space.", "Our own script averages the atoms' charges, and gives any maximum of the density on a bond between two like atoms of a non-metal or metalloid to those atoms.", "The remaining notes are on the crystal's structure and ground state.", "The gap of a halide in r²SCAN+rVV10 is typically 25 to 35% too narrow, by our tests."], "structure": {"cell": {"a": 4.463, "b": 14.819, "c": 14.935}, "sites": [["Rb", "4c", 0, 0.1249, 0.25], ["K", "8f", 0, 0.3698, 0.0471], ["Na", "4c", 0, 0.8619, 0.25], ["Cl", "4a", 0, 0, 0], ["Cl", "4c", 0, 0.4555, 0.25], ["Cl", "8f", 0, 0.2599, 0.6239]], "relaxed_in": "r²SCAN+rVV10", "starting_structure": "a calculated one from the Alexandria database"}, "values": {"mean_charges_e": {"Rb": 0.87, "K": 0.85, "Na": 0.86, "Cl": -0.86}, "mean_basin_volumes_Å3": {"Rb": 30.5, "K": 21.2, "Na": 9.7, "Cl": 40.5}}, "ground_state": {"method": "r²SCAN+rVV10", "program": "our DFT code", "energy_above_hull_meV_per_atom": 60, "magnetic_order": "none"}, "run_times": {"this_property": ["Our DFT code, r²SCAN+rVV10 single point with Bader charges (16 atoms, 80 k-points): 20 s on 16 vCPUs (Intel Xeon)."]}}